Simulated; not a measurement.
{"formula": "AgVBr6", "space_group": "R-3", "property": "band gap", "method": {"name": "HSE06, without phonons or spin–orbit coupling, but for the values that name the coupling", "program": "dft", "known_error": "In our tests on nine compounds of Cu with an early transition metal, HSE06 was usually too wide, by 0.3 eV on average, and in two such oxides of Ag it was within 0.25."}, "notes": ["Coordinates of k are in the reciprocal axes of the conventional cell."], "structure": {"cell": {"a": 6.396, "c": 17.61}, "sites": [["Ag", "3a", 0, 0, 0], ["V", "3b", 0, 0, 0.5], ["Br", "18f", 0.0225, 0.3238, 0.4212]], "relaxed_in": "r²SCAN+rVV10", "starting_structure": "a calculated one from the Alexandria database"}, "values": {"band_gap_eV": 0.85, "gap_type": "indirect", "valence_top_at": "zone-boundary point k = (0, 0.5, 1)", "conduction_bottom_at": "zone-boundary point k = (0.5, 0, 0.5)", "least_direct_gap_eV": 0.9, "least_direct_gap_at": "zone-boundary point k = (0.5, 0, 0.5)", "band_gap_with_spin_orbit_eV": 0.81}, "ground_state": {"method": "r²SCAN+rVV10", "program": "dft", "energy_above_hull_meV_per_atom": 40, "band_gap_eV": 0.28, "magnetic_order": "none"}, "notes_on_the_results": {"notes": ["The gap with spin–orbit coupling is HSE06's, less the 0.04 eV that the coupling takes from the gap in r²SCAN on this structure."]}, "run_times": {"this_property": ["HSE06 single point with band energies, 2 runs (8 atoms, 81 k-points): 16 s (bands at 5 k-points) and 29 s (bands at 7 k-points) on 16 vCPUs.", "HSE06 single point (8 atoms, 81 k-points): 14 s on 16 vCPUs (Intel Xeon).", "r²SCAN single point, 2 runs (8 atoms): 5 s (4×4×4 k-mesh) and 11 s (6×6×6 k-mesh) on 4 vCPUs (Intel Xeon).", "r²SCAN single point with band energies (8 atoms, 5×5×5 k-mesh, bands at 112 k-points): 13 s on 16 vCPUs (Intel Xeon).", "r²SCAN single point with band energies, 2 runs (8 atoms, 5×5×5 k-mesh): 8 s (bands at 15 k-points) and 9 s (bands at 44 k-points) on 4 vCPUs (Intel Xeon).", "r²SCAN+SOC single point with band energies (8 atoms, 81 k-points, with a search for the band edges over many further k-points): 11 s on 16 vCPUs (Intel Xeon).", "Together these used 24 vCPU-minutes.", "Of these, the runs added for a study of the band edges with spin–orbit coupling (methods run: r²SCAN, r²SCAN+SOC) used 8.6 vCPU-minutes.", "A calculation may also rest on runs that weren't added for it."]}}